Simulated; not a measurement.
{"formula": "Cu6AuGe2", "space_group": "P-62m", "property": "plasma frequency and Fermi velocity", "method": {"name": "r²SCAN", "program": "The DFT code and BoltzTraP2 26.3.1", "known_error": "In our tests on 28 metals, its plasma frequencies missed the measured ones by 13% in the median and were mostly too high, most of all in the magnets Fe and FeSn, at 1.7 and 2.6 times the measured."}, "notes": ["BoltzTraP2 interpolated the bands from 378 irreducible k-points. The sums over the Fermi surface are at 300 K, without spin–orbit coupling. The plasma frequency is Drude's, unscreened. All electrons are taken to have one mean free path λ, which isn't calculated. Correlations that make electrons heavier are left out."], "structure": {"cell": {"a": 7.144, "c": 2.721}, "sites": [["Cu", "3f", 0.3695, 0, 0], ["Cu", "3g", 0.683, 0, 0.5], ["Au", "1a", 0, 0, 0], ["Ge", "2d", "1/3", "2/3", 0.5]], "relaxed_in": "r²SCAN", "starting_structure": "a calculated one from the Alexandria database"}, "values": {"plasma_frequency_eV": 5.78, "rms_fermi_velocity_1e5_m_per_s": 7.94, "resistivity_times_mean_free_path_1e-16_ohm_m2": 12.4, "lowest_plasma_frequency_eV": 5.63, "highest_plasma_frequency_eV": 6.07, "resistivity_times_mean_free_path_along_best_axis_1e-16_ohm_m2": 10.5, "resistivity_times_mean_free_path_along_worst_axis_1e-16_ohm_m2": 13.6}, "ground_state": {"method": "r²SCAN", "program": "dft", "energy_above_hull_meV_per_atom": 97, "magnetic_order": "none"}, "notes_on_the_results": {"notes": ["The plasma frequency is 5.63 eV in the ab plane and 6.07 along c, with a root mean square of 5.78. On their own k-mesh, these sums have 0.27 states per eV and atom at the Fermi level.", "The resistivity times λ is 13.6 × 10⁻¹⁶ Ω m² in the ab plane and 10.5 along c, with a harmonic mean of 12.4."]}, "run_times": {"this_property": ["r²SCAN single point with band energies, 2 runs (9 atoms, 504 k-points): 19 s (bands at 72 k-points) and 25 s (bands at 156 k-points) on 4 vCPUs (AMD EPYC).", "r²SCAN single point with band energies, 3 runs (9 atoms, 504 k-points): from 19 s to 27 s (both of those: bands at 320 k-points) on 16 vCPUs, summing to 66 s.", "BoltzTraP2, band interpolation and Boltzmann transport, 3 runs (9 atoms, 4 bands): from 11 s (378 irreducible k-points) to 12 s (156 irreducible k-points) on 4 vCPUs (Intel Xeon), summing to 35 s.", "Together these used 23 vCPU-minutes."]}}